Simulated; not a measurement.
{"formula": "ReB4", "space_group": "P6_3/mmc", "property": "the elastic constants, and the bulk, shear and Young's moduli", "method": {"name": "small strains, starting from the crystal as relaxed in optB86b-vdW", "program": "VASP 6.6.1", "run_in": "optB86b-vdW", "as_run": ["VASP strained the relaxed crystal, in optB86b-vdW."], "by_quantity": ["bulk modulus: optB86b-vdW, Hill's mean"], "in_general": "The cell is strained slightly along each independent direction, its atoms are relaxed, and the elastic constants are read from the stresses, in the ground state's own method and magnetic order. The moduli are Hill's means for a dense polycrystal at 0 K. They say how a perfect crystal gives at first, and nothing of when it yields or breaks. Our DFT code, VASP or ABINIT gives the forces and stresses, and our own scripts fit the constants to them. Outside our DFT code they also relax the atoms, and they correct VASP's stress for its cutoff."}, "notes": ["VASP strained the relaxed crystal, in optB86b-vdW."], "structure": {"cell": {"a": 2.932, "c": 10.829}, "sites": [["Re", "2c", "1/3", "2/3", 0.25], ["B", "4f", "1/3", "2/3", 0.042], ["B", "4f", "1/3", "2/3", 0.6153]], "relaxed_in": "optB86b-vdW", "starting_structure": "a guess, made by putting its elements into the structure of WB4 from the Open Quantum Materials Database"}, "values": {"bulk_modulus_in_GPa": 311, "shear_modulus_in_GPa": 220, "Young's_modulus_in_GPa": 535}, "notes_on_the_results": {"notes": ["Elastic constants in GPa (atoms relaxed under strains of about 2%, x along a and y in the plane of a and b): C₁₁ = 568, C₁₂ = 128, C₁₃ = 122, C₃₃ = 1003, C₄₄ = 170.", "A polycrystal, by Hill's mean: bulk modulus 311 GPa, shear modulus 220 GPa, Young's modulus 535 GPa, Poisson's ratio 0.21."]}, "run_times": {"this_calculation": ["The learned potential PET-OMat, finite-difference Hessian to precondition DFT's relaxation, 4 runs (10 atoms): 11 to 13 s each on 4 vCPUs (AMD EPYC), summing to 47 s.", "VASP, optB86b-vdW relaxation in a fixed cell for the elastic constants, 4 runs (10 atoms, 2,400 k-points): from 4.1 min (3 steps) to 17 min (4 steps) on 16 vCPUs (AMD EPYC), summing to 40 min.", "Together these used 11 vCPU-hours."]}}